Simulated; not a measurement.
{"formula": "NbO(AsO4)", "space_group": "P4/n", "property": "point defect", "of": {"defect": "Ti on Nb's site"}, "method": {"name": "DD-RSH-CAM supercell at one k-point, with the atoms held where r²SCAN left them after a search in PBEsol, and corrected for its size", "program": "Our DFT code for the hybrid's energies, with VASP 6.6.1 for the search and the defect's orbitals, our DFT code for the band gap and the permittivities, and pydefect 0.10.1 for the correction", "known_error": "Four deep acceptors' levels were 0.4 to 1.2 eV deeper than measured. Those checks against measurement, and any on this hybrid's levels in the notes, took its energies from VASP, and weren't repeated with our DFT code's, which are used here."}, "notes": ["Charges from +3 to −1 were calculated, in a supercell of 84 atoms whose images lie 10.1 Å apart. There, at one mean-value k-point, away from Γ, VASP relaxed 18 defect structures with PBEsol, and then, with r²SCAN, the best at each charge that the defect held. A relaxation stops, often at its first step in the second functional, once it is predicted to gain under 4 meV more in the first or 8 meV in the second, and that gain is counted. One that runs out of steps may have up to 50 meV left. The size correction (after Kumagai and Oba) uses a static permittivity of 7.8 to 16.2 by axis.", "Where Ti has a partly filled d or f shell, its levels are less sure, since its structures and spins come from semilocal functionals, and a hybrid too can misplace such a shell.", "Only the nearest neighbours are listed, so longer bonds may be left out.", "The remaining notes are on the crystal's structure and ground state.", "In a wide-gap oxide of Ti, V, Nb, Ta, Mo or W, the gap in r²SCAN is typically 0 to 15% below the measured edge of absorption, by our tests."], "caution": "Some of these results are doubtful; see the notes after them.", "values": {"host_band_gap_eV": 6.33, "stable_charges": null, "transition_levels": [{"charges": "+2/0", "above_valence_band_eV": null, "below_conduction_band_eV": null}, {"charges": "0/-1", "above_valence_band_eV": 2.93, "below_conduction_band_eV": 3.4}]}, "structure": {"origin_choice": 2, "cell": {"a": 6.569, "c": 4.083}, "sites": [["Nb", "2c", 0.25, 0.25, 0.2932], ["As", "2a", 0.25, 0.75, 0], ["O", "2c", 0.25, 0.25, 0.7257], ["O", "8g", 0.0464, 0.6974, 0.7675]], "relaxed_in": "r²SCAN", "starting_structure": "a calculated one, made by putting other elements into a structure from the Materials Project or the Crystallography Open Database and relaxing it with the learned potential PET-OMat"}, "ground_state": {"method": "r²SCAN", "program": "our DFT code", "energy_above_hull_meV_per_atom": 0, "magnetic_order": "none"}, "notes_on_the_results": {"notes": ["VASP then ran DD-RSH-CAM on five of the defect's structures and on the perfect cell, with the atoms held. Those are the states that were stable in r²SCAN or might become so, with any other spin that lay lowest in PBEsol but that neither of the two could hold, and the hybrid hasn't tested any other charge. The valence-band top is the perfect cell's highest level, moved by r²SCAN's step from its k-point to the true top, and the gap of 6.3 eV is DD-RSH-CAM's by our DFT code. DD-RSH-CAM's share of exact exchange falls from 100% at short range to 25% at long range, which is the inverse of the crystal's electronic permittivity, and is half way between at 0.3 Å. Where a band edge is made of d levels whose shell isn't full, DD-RSH-CAM's gap can be far too wide: by 1 to 3 eV in the monoxides from MnO to NiO (Liu et al., 2020, J. Phys.: Condens. Matter 32, 015502). In our tests it is 0.7 eV too wide in TiO₂, whose shell is empty, and in LiCoO₂, whose cobalt has no moment, it is 6.5 eV where HSE06 gives 4.2. Our DFT code then ran each of VASP's DD-RSH-CAM supercells again, with its own PAW files, starting from VASP's spins, and sought no other spin. The hybrid's energies and forces, the potentials for its size corrections and the perfect cell's levels are all our DFT code's. VASP's runs give only the shapes and heights of the defect's orbitals, which decide whether a state counts, and the atoms' shares of the spin.", "At a charge of +1 it was run only without spin, between two states that have spin. So a lower state there may have been missed, and the level that skips it isn't settled.", "As the Fermi level rises through the gap, the defect's charge seems to go from +2 to 0, then −1. (+2/0) isn't settled, and came out 2.19 eV above the valence-band top and 4.14 eV below the conduction-band bottom. It takes more than one electron at once (negative U), and there the charge +1 lies 0.31 eV higher. (0/−1) lies 2.93 eV above the valence-band top and 3.40 eV below the conduction-band bottom.", "Counting from the valence-band top, the study from r²SCAN's energies, in HSE06's gap of 4.8 eV, has (+2/0) at 1.24 eV; (0/−1) at 1.49 eV. That puts (+2/0) 3.60 eV and (0/−1) 3.35 eV below HSE06's conduction-band bottom. That study's figures are by VASP.", "At a charge of −1, it has 5 O at 1.73 to 1.99 Å, where Nb had 5 O at 1.77 to 1.99 Å. At a charge of 0, with one unpaired electron and 85% of the atoms' spin on one O, it has 6 O at 1.93 to 2.04 Å, where Nb had 5 O at 1.77 to 1.99 Å. At a charge of +2, with one unpaired electron and 72% of the atoms' spin on one O, it has 5 O at 1.77 to 2.15 Å, where Nb had 5 O at 1.77 to 1.99 Å (of which 1 O is now 2.26 Å away), and lies 0.7 Å off the site, and one O atom has moved 1.8 Å off its site, and two O have formed a bond of 1.35 Å.", "At a charge of +2, DD-RSH-CAM leaves a force of 2.5 eV/Å, net of any in the perfect cell, on an atom, so that state might gain up to some tenths of an eV by relaxing."]}, "run_times": {"this_property": ["Our DFT code, r²SCAN DFPT permittivity and Born charges with their ground state (14 atoms, 48 k-points, further k-points of its own for the field's response): 22 s on 4 vCPUs (AMD EPYC 9R45).", "Our DFT code, RPA@r²SCAN dielectric matrix at one q-point with its ground state (14 atoms, 2 k-points, 735 empty bands, 150 eV screening cutoff): 11 s on 16 vCPUs (AMD EPYC).", "Our DFT code, DD-RSH-CAM single point (14 atoms, 45 k-points): 21 s on 16 vCPUs (AMD EPYC).", "Our DFT code, DD-RSH-CAM's screened stand-in single point with band energies (14 atoms, 45 k-points, bands at 2 k-points): 46 s on 16 vCPUs (Intel Xeon).", "Our DFT code, r²SCAN single point (14 atoms, 48 k-points): 6 s on 4 vCPUs (AMD EPYC).", "Our DFT code, HSE06 single point with band energies (14 atoms, 45 k-points, bands at 2 k-points): 24 s on 16 vCPUs (Intel Xeon).", "Our DFT code, r²SCAN single point with band energies (14 atoms, 128 k-points, bands at 4 k-points): 11 s on 4 vCPUs (Intel Xeon).", "Our DFT code, r²SCAN DFPT Γ-point phonons, permittivity and Born charges with their ground state (14 atoms, 48 k-points, further k-points of its own for the field's response): 87 s on 4 vCPUs (AMD EPYC).", "pydefect, finite-size charge corrections, 27 runs: 2 to 4 s each on 4 vCPUs, summing to 71 s.", "Our DFT code, DD-RSH-CAM single point of a supercell, 6 runs (84 atoms, 1 k-point): from 6.4 min to 34 min (spin-polarised) on 4 vCPUs (Intel Xeon), summing to 1.7 h.", "Its runs, timed or not, include those on the perfect crystal, and the semilocal search for the defect's structures."]}}